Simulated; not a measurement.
{"formula": "Ca2ZrTiO6", "space_group": "P2_1/c", "property": "lattice thermal conductivity", "of": {"temperature_K": 300}, "method": {"name": "the phonons' Boltzmann equation with three-phonon, four-phonon and isotope scattering, and wave-like tunnelling between branches, on forces from r²SCAN", "program": "The DFT code, phono3py 4.13 and FourPhonon 1.3, with our own scripts for the force constants", "known_error": "In our test of r²SCAN near 300 K on 44 crystals that are bonded in three dimensions, it lay typically 13% above single crystals' measured values and 50% above polycrystals', and one in ten was off by a factor of 2."}, "notes": ["Zr and Ti are ordered here on sites with like surroundings, over which a real sample may mix them at random. The conductivity is the ordered model's. Scattering by disorder is left out, so the disordered alloy's may be several times lower, above all where it mixes unlike masses.", "The conductivity is a mean over directions, for the perfect lattice as it is at 0 K, whether or not that survives to this temperature.", "The force constants were fitted to the forces in 70 randomly displaced supercells, with Born charges found by perturbation theory with r²SCAN.", "The strongest bonds set the cubic forces' share, which says little of a loosely held atom.", "The carriers' medians are weighted by the heat that each mode carries, and that of the free path needn't be the product of the other two. These medians follow whichever modes still carry the heat, so more scattering can raise them.", "Branches are counted from the lowest at each wavevector.", "The phonons' mesh has 315 wavevectors, and a listed mode's share of the heat is that of all its equivalent wavevectors together. The modes nearest Γ also stand for the longer waves that the mesh misses, so their shares, and those of the lowest frequencies, depend on the mesh.", "Tunnelling between branches is in the conductivity, and is left out of the shares of the heat and of the medians.", "An element's sites are numbered in the order in which the structure lists them.", "Wavevectors q are in the reciprocal axes of the conventional cell.", "The remaining notes are on the crystal's structure and ground state.", "In a wide-gap oxide of Ti, V, Nb, Ta, Mo or W, the gap in r²SCAN is typically 0 to 15% below the measured edge of absorption, by our tests."], "structure": {"cell": {"a": 5.47, "b": 5.62, "c": 9.523, "beta": 124.81}, "sites": [["Ca", "4e", 0.2623, 0.0491, 0.7501], ["Zr", "2a", 0, 0, 0], ["Ti", "2d", 0.5, 0, 0.5], ["O", "4e", 0.1645, 0.0303, 0.2582], ["O", "4e", 0.2601, 0.6975, 0.0487], ["O", "4e", 0.3556, 0.2119, 0.0503]], "relaxed_in": "r²SCAN", "starting_structure": "a calculated one from the Alexandria database"}, "values": {"conductivity_W_per_m_K": 4.3, "conductivity_by_axis_W_per_m_K": {"a": 4.3, "b": 4.2, "c": 4.2}, "principal_conductivities_W_per_m_K": [4.2, 4.2, 4.6], "isotopically_pure_conductivity_W_per_m_K": 4.3, "conductivity_in_100_nm_grains_W_per_m_K": 3.5, "conductivity_by_axis_within_one_100_nm_grain_W_per_m_K": {"a": 3.6, "b": 3.5, "c": 3.4}, "frequency_below_which_heat_is_carried_in_100_nm_grains_cm-1": {"50%": 100, "90%": 297}, "percent_of_heat_by_the_lowest_three_branches_in_100_nm_grains": 55, "lattice_thermal_diffusivity_mm2_per_s": 1.6, "isochoric_heat_capacity_MJ_per_m3_K": 2.73, "heat_carriers": {"median_free_path_nm": 16, "median_speed_km_per_s": 3.7, "median_lifetime_ps": 4.0, "percent_of_heat_capacity_that_carries_half_the_heat": 0.69}, "frequency_below_which_heat_is_carried_cm-1": {"50%": 92, "90%": 273}, "percent_of_heat_by_frequency_cm-1": {"0 to 50": 16, "50 to 100": 40, "100 to 150": 15, "150 to 200": 10, "200 to 250": 6, "250 to 300": 5, "300 to 350": 2, "350 to 400": 2, "over 400": 4}, "percent_of_heat_by_branch": {"1": 21, "2": 19, "3": 24, "4": 3, "5": 1, "6": 1, "7 to 60": 31}, "modes_that_carry_the_most_heat": [{"branch": 3, "at": "q = (1/9, 0, 0)", "equivalent_wavevectors": 2, "frequency_cm-1": 66, "speed_km_per_s": 7.7, "lifetime_ps": 14, "percent_of_heat": 4.5}, {"branch": 3, "at": "q = (0, 1/7, 0)", "equivalent_wavevectors": 2, "frequency_cm-1": 70, "speed_km_per_s": 7.8, "lifetime_ps": 8.7, "percent_of_heat": 3.4}, {"branch": 3, "at": "q = (1/9, 0, −1/5)", "equivalent_wavevectors": 2, "frequency_cm-1": 62, "speed_km_per_s": 7.7, "lifetime_ps": 10, "percent_of_heat": 3.2}, {"branch": 3, "at": "q = (0, 1/7, 1/5)", "equivalent_wavevectors": 4, "frequency_cm-1": 100, "speed_km_per_s": 7.6, "lifetime_ps": 5.4, "percent_of_heat": 3.1}, {"branch": 3, "at": "q = (0, 0, 1/5)", "equivalent_wavevectors": 2, "frequency_cm-1": 72, "speed_km_per_s": 8.1, "lifetime_ps": 7.2, "percent_of_heat": 2.6}, {"branch": 3, "at": "q = (1/9, 1/7, −1/5)", "equivalent_wavevectors": 4, "frequency_cm-1": 94, "speed_km_per_s": 7.3, "lifetime_ps": 4.4, "percent_of_heat": 2.3}, {"branch": 3, "at": "q = (1/9, 1/7, 0)", "equivalent_wavevectors": 4, "frequency_cm-1": 98, "speed_km_per_s": 7.3, "lifetime_ps": 4.0, "percent_of_heat": 2.1}, {"branch": 1, "at": "q = (0, 0, 1/5)", "equivalent_wavevectors": 2, "frequency_cm-1": 36, "speed_km_per_s": 4.0, "lifetime_ps": 22, "percent_of_heat": 2.0}], "heat_capacity_weighted_anharmonic_linewidth_percent_of_frequency": 3.0, "cubic_forces_at_classical_thermal_displacements_percent_of_harmonic": 15, "four_phonon_percent_of_heat_carrying_phonons_scattering": 10, "tunnelling_percent_of_conductivity": 19}, "ground_state": {"method": "r²SCAN", "program": "dft", "energy_above_hull_meV_per_atom": 13, "magnetic_order": "none"}, "notes_on_the_results": {"notes": ["The direction of the lowest principal value lies 14° from c.", "The conductivity would be 10% higher without four-phonon scattering, and unchanged in the relaxation-time approximation.", "Our own correction for the longest sound waves, which phono3py's mesh samples poorly, gives 14% of the conductivity.", "The grains' walls are taken to scatter every phonon. The conductivity in grains includes 0.84 W/(m K) of tunnelling, which was calculated again with the walls' scattering added to the modes' widths. The values by axis within one grain include tunnelling.", "Tunnelling isn't calculated again for the mean values without four-phonon scattering and with one isotope of each element, but is held at 0.84 W/(m K).", "By the fitted force constants, the lowest optical mode at Γ is 112 cm⁻¹, with 47% of its kinetic energy on Zr, 22% on O (14% on O3), 20% on Ca and 11% on Ti; and the lowest mode of the waves that double the cell, at q = (0, 0, 1/2), is 81 cm⁻¹, moving the atoms mostly along a, with 38% of its kinetic energy on Zr, 24% on O (10% on O3), 23% on Ca and 14% on Ti. A mode can be low because its atoms are heavy, so these shares needn't show which atom is held most loosely.", "A separate calculation of its harmonic spectrum, by frozen waves, found no imaginary mode at its own wavevectors."]}, "run_times": {"this_property": ["Drawing of randomly displaced supercells: 2 s on 4 vCPUs (AMD EPYC).", "r²SCAN single point, 68 runs: from 7 s (80 atoms, 4 k-points) to 27 s (80 atoms, 2×2×2 k-mesh) on 16 vCPUs (AMD EPYC), summing to 15 min.", "r²SCAN single point, 6 runs (60 atoms, 6 k-points): 18 to 22 s each on 4 vCPUs (AMD EPYC), summing to 2.0 min.", "r²SCAN DFPT permittivity and Born charges with their ground state (20 atoms, 36 k-points, further k-points of its own for the field's response): 25 s on 16 vCPUs (AMD EPYC).", "phono3py and FourPhonon, phonon Boltzmann transport with three-phonon scattering and randomly sampled four-phonon processes, after a fit of force constants to given forces (20 atoms, 315 three-phonon q-points): 4.5 min on 16 vCPUs (AMD EPYC).", "Together these used 5.4 vCPU-hours."]}}